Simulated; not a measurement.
{"formula": "ZnGa2O4", "space_group": "Imma", "property": "shifts of the vibrations at Γ with pressure", "method": {"name": "harmonic modes at Γ, from force constants by perturbation theory in r²SCAN, in cells with 2% less and more volume, with the shape and atoms relaxed", "program": "The DFT code, with our own scripts for the modes and their slopes", "known_error": "In our tests on 14 insulators without moments, half of 62 measured slopes, all under 10 cm⁻¹ per GPa, were met within 0.4, and nine in ten within 1.1."}, "notes": ["A Grüneisen parameter is −d ln ν/d ln V, and a slope is that times the frequency over the bulk modulus, both at zero pressure and 0 K.", "In our tests, two codes' Grüneisen parameters differed by up to 0.15 for lines above 170 cm⁻¹, and mostly by up to 0.4 for those from 90 to 150, and none under 90 was compared. For a line near 90 cm⁻¹ that pressure softens fast, they were −5.9 and −4.4.", "Polar modes are taken at their transverse frequencies.", "The remaining notes are on the crystal's structure and ground state.", "The gap of an oxide of Zn, Cd, In or tetravalent Sn in r²SCAN is often half the real one."], "values": {"highest_mode_slope_cm-1_per_GPa": 5.3, "highest_mode_gruneisen_parameter": 1.5, "least_gruneisen_parameter_of_modes_from_50_cm-1": 0.25, "modes": [{"frequency_cm-1": 103, "symmetry": "B3u", "allowed_in": "infrared", "gruneisen_parameter": 1.4, "slope_cm-1_per_GPa": 0.7, "kinetic_energy_and_motion": "Zn 78%, Ga 18%"}, {"frequency_cm-1": 121, "symmetry": "Au", "allowed_in": "neither Raman nor infrared", "gruneisen_parameter": 1.3, "slope_cm-1_per_GPa": 0.8, "kinetic_energy_and_motion": "Zn 50%, Ga 44%"}, {"frequency_cm-1": 136, "symmetry": "B2u", "allowed_in": "infrared", "gruneisen_parameter": 0.8, "slope_cm-1_per_GPa": 0.5, "kinetic_energy_and_motion": "Ga 62%, Zn 31%"}, {"frequency_cm-1": 172, "symmetry": "B3u", "allowed_in": "infrared", "gruneisen_parameter": 0.27, "slope_cm-1_per_GPa": 0.2, "kinetic_energy_and_motion": "Zn 55%, Ga 35%"}, {"frequency_cm-1": 177, "symmetry": "B1u", "allowed_in": "infrared", "gruneisen_parameter": 0.25, "slope_cm-1_per_GPa": 0.2, "kinetic_energy_and_motion": "Ga 49%, Zn 41%"}, {"frequency_cm-1": 182, "symmetry": "B2u", "allowed_in": "infrared", "gruneisen_parameter": 0.33, "slope_cm-1_per_GPa": 0.3, "kinetic_energy_and_motion": "Ga 91%"}, {"frequency_cm-1": 184, "symmetry": "B1u", "allowed_in": "infrared", "gruneisen_parameter": 1.64, "slope_cm-1_per_GPa": 1.5, "kinetic_energy_and_motion": "Zn 67%, Ga 31%"}, {"frequency_cm-1": 195, "symmetry": "Au", "allowed_in": "neither Raman nor infrared", "gruneisen_parameter": 1.64, "slope_cm-1_per_GPa": 1.6, "kinetic_energy_and_motion": "Ga 54%, Zn 45%"}, {"frequency_cm-1": 201, "symmetry": "B3g", "allowed_in": "Raman", "gruneisen_parameter": 0.81, "slope_cm-1_per_GPa": 0.8, "kinetic_energy_and_motion": "Ga 82%, O 18%"}, {"frequency_cm-1": 206, "symmetry": "Ag", "allowed_in": "Raman", "gruneisen_parameter": 0.9, "slope_cm-1_per_GPa": 0.9, "kinetic_energy_and_motion": "Ga 81%, O 19%"}, {"frequency_cm-1": 207, "symmetry": "B2g", "allowed_in": "Raman", "gruneisen_parameter": 0.83, "slope_cm-1_per_GPa": 0.8, "kinetic_energy_and_motion": "Ga 84%, O 16%"}, {"frequency_cm-1": 295, "symmetry": "B1g", "allowed_in": "Raman", "gruneisen_parameter": 1.23, "slope_cm-1_per_GPa": 1.8, "kinetic_energy_and_motion": "O 100%"}, {"frequency_cm-1": 308, "symmetry": "B2g", "allowed_in": "Raman", "gruneisen_parameter": 1.35, "slope_cm-1_per_GPa": 2.0, "kinetic_energy_and_motion": "O 100%"}, {"frequency_cm-1": 309, "symmetry": "B2u", "allowed_in": "infrared", "gruneisen_parameter": 1.66, "slope_cm-1_per_GPa": 2.5, "kinetic_energy_and_motion": "Zn 38%, Ga 31%, O 30%"}, {"frequency_cm-1": 324, "symmetry": "B3u", "allowed_in": "infrared", "gruneisen_parameter": 1.38, "slope_cm-1_per_GPa": 2.2, "kinetic_energy_and_motion": "Ga 50%, Zn 30%, O 19%"}, {"frequency_cm-1": 329, "symmetry": "B1g", "allowed_in": "Raman", "gruneisen_parameter": 1.52, "slope_cm-1_per_GPa": 2.4, "kinetic_energy_and_motion": "O 100%; stretches Ga–O"}, {"frequency_cm-1": 331, "symmetry": "B3g", "allowed_in": "Raman", "gruneisen_parameter": 1.42, "slope_cm-1_per_GPa": 2.3, "kinetic_energy_and_motion": "O 100%; stretches Ga–O"}, {"frequency_cm-1": 331, "symmetry": "Ag", "allowed_in": "Raman", "gruneisen_parameter": 1.28, "slope_cm-1_per_GPa": 2.1, "kinetic_energy_and_motion": "O 97%"}, {"frequency_cm-1": 334, "symmetry": "B1u", "allowed_in": "infrared", "gruneisen_parameter": 1.11, "slope_cm-1_per_GPa": 1.8, "kinetic_energy_and_motion": "Ga 52%, Zn 43%"}, {"frequency_cm-1": 335, "symmetry": "B3u", "allowed_in": "infrared", "gruneisen_parameter": 1.52, "slope_cm-1_per_GPa": 2.5, "kinetic_energy_and_motion": "O 56%, Ga 35%"}, {"frequency_cm-1": 339, "symmetry": "B1u", "allowed_in": "infrared", "gruneisen_parameter": 1.38, "slope_cm-1_per_GPa": 2.3, "kinetic_energy_and_motion": "Ga 50%, O 29%, Zn 21%"}, {"frequency_cm-1": 380, "symmetry": "B2u", "allowed_in": "infrared", "gruneisen_parameter": 1.37, "slope_cm-1_per_GPa": 2.5, "kinetic_energy_and_motion": "O 52%, Ga 44%; stretches Ga–O"}, {"frequency_cm-1": 381, "symmetry": "B1u", "allowed_in": "infrared", "gruneisen_parameter": 1.2, "slope_cm-1_per_GPa": 2.2, "kinetic_energy_and_motion": "Ga 55%, O 43%"}, {"frequency_cm-1": 397, "symmetry": "B3u", "allowed_in": "infrared", "gruneisen_parameter": 1.33, "slope_cm-1_per_GPa": 2.6, "kinetic_energy_and_motion": "O 96%"}, {"frequency_cm-1": 399, "symmetry": "Au", "allowed_in": "neither Raman nor infrared", "gruneisen_parameter": 1.54, "slope_cm-1_per_GPa": 3.0, "kinetic_energy_and_motion": "O 95%"}, {"frequency_cm-1": 447, "symmetry": "B2u", "allowed_in": "infrared", "gruneisen_parameter": 1.33, "slope_cm-1_per_GPa": 2.9, "kinetic_energy_and_motion": "O 89%; stretches Ga–O"}, {"frequency_cm-1": 454, "symmetry": "B2g", "allowed_in": "Raman", "gruneisen_parameter": 2.14, "slope_cm-1_per_GPa": 4.7, "kinetic_energy_and_motion": "O 87%; stretches Ga–O"}, {"frequency_cm-1": 484, "symmetry": "Ag", "allowed_in": "Raman", "gruneisen_parameter": 1.85, "slope_cm-1_per_GPa": 4.3, "kinetic_energy_and_motion": "O 88%; stretches Ga–O"}, {"frequency_cm-1": 488, "symmetry": "B3g", "allowed_in": "Raman", "gruneisen_parameter": 1.6, "slope_cm-1_per_GPa": 3.8, "kinetic_energy_and_motion": "O 86%; stretches Ga–O"}, {"frequency_cm-1": 517, "symmetry": "Au", "allowed_in": "neither Raman nor infrared", "gruneisen_parameter": 1.19, "slope_cm-1_per_GPa": 3.0, "kinetic_energy_and_motion": "O 99%"}, {"frequency_cm-1": 533, "symmetry": "B1u", "allowed_in": "infrared", "gruneisen_parameter": 1.15, "slope_cm-1_per_GPa": 3.0, "kinetic_energy_and_motion": "O 98%"}, {"frequency_cm-1": 534, "symmetry": "B3u", "allowed_in": "infrared", "gruneisen_parameter": 2.46, "slope_cm-1_per_GPa": 6.4, "kinetic_energy_and_motion": "O 91%; stretches Ga–O"}, {"frequency_cm-1": 567, "symmetry": "B1u", "allowed_in": "infrared", "gruneisen_parameter": 2.22, "slope_cm-1_per_GPa": 6.1, "kinetic_energy_and_motion": "O 91%; stretches Ga–O"}, {"frequency_cm-1": 570, "symmetry": "B2g", "allowed_in": "Raman", "gruneisen_parameter": 1.62, "slope_cm-1_per_GPa": 4.5, "kinetic_energy_and_motion": "O 98%"}, {"frequency_cm-1": 596, "symmetry": "Ag", "allowed_in": "Raman", "gruneisen_parameter": 1.58, "slope_cm-1_per_GPa": 4.6, "kinetic_energy_and_motion": "O 97%; stretches Ga–O"}, {"frequency_cm-1": 598, "symmetry": "B2u", "allowed_in": "infrared", "gruneisen_parameter": 1.97, "slope_cm-1_per_GPa": 5.7, "kinetic_energy_and_motion": "O 90%; stretches Ga–O"}, {"frequency_cm-1": 623, "symmetry": "B3g", "allowed_in": "Raman", "gruneisen_parameter": 1.57, "slope_cm-1_per_GPa": 4.8, "kinetic_energy_and_motion": "O 96%; stretches Ga–O"}, {"frequency_cm-1": 701, "symmetry": "B1u", "allowed_in": "infrared", "gruneisen_parameter": 1.59, "slope_cm-1_per_GPa": 5.4, "kinetic_energy_and_motion": "O 99%; stretches Ga–O"}, {"frequency_cm-1": 722, "symmetry": "Ag", "allowed_in": "Raman", "gruneisen_parameter": 1.5, "slope_cm-1_per_GPa": 5.3, "kinetic_energy_and_motion": "O 100%; stretches Ga–O"}], "bulk_modulus_GPa": 206, "percent_change_of_axes_for_1_percent_of_volume": {"a": 0.36, "b": 0.33, "c": 0.31}}, "measured": ["Measured on ZnGa2O4 (spinel, Fd-3m): bulk modulus 233 GPa."], "structure": {"cell": {"a": 5.811, "b": 5.934, "c": 8.328}, "sites": [["Zn", "4c", 0.25, 0.25, 0.25], ["Ga", "4a", 0, 0, 0], ["Ga", "4e", 0, 0.25, 0.6347], ["O", "8h", 0, 0.005, 0.2354], ["O", "8i", 0.2352, 0.25, 0.9979]], "relaxed_in": "r²SCAN", "starting_structure": "a guess, made by putting other elements into another crystal's structure, and relaxing or resizing it with learned potentials"}, "ground_state": {"method": "r²SCAN", "program": "dft", "energy_above_hull_meV_per_atom": 57, "magnetic_order": "none"}, "notes_on_the_results": {"notes": ["A separate calculation of its harmonic spectrum, by frozen waves, found no imaginary mode at its own wavevectors.", "The remaining notes are on the crystal's structure and ground state.", "The crystal lies 57 meV per atom above another structure of this formula, one from the Materials Project in space group Fd-3m."]}, "run_times": {"this_property": ["r²SCAN relaxation in a fixed cell, 6 runs (14 atoms, 300 k-points): from 6 s (1 step) to 11 s (4 steps) on 16 vCPUs (AMD EPYC), summing to 51 s.", "r²SCAN DFPT Γ-point phonons with their ground state, 3 runs (14 atoms, 5×5×5 k-mesh): 23 to 29 s each on 16 vCPUs (AMD EPYC), summing to 76 s.", "Together these used 34 vCPU-minutes."]}}